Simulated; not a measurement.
{"formula": "RhGeTe3", "space_group": "R-3", "property": "Bader charges", "method": {"name": "r²SCAN+rVV10, with Bader's analysis of the density", "program": "our DFT code", "known_error": "In our tests on over 100 crystals, our DFT code's and VASP's mean charges of an element differed by 0.01 e in the median, and by about 0.3 e at most, in perchlorates, where our DFT code's match a calculation with all the electrons."}, "notes": ["A Bader charge is not an oxidation state: in a salt it's usually smaller, and in an alloy it also counts how the atoms share the space.", "Our own script averages the atoms' charges, and gives any maximum of the density on a bond between two like atoms of a non-metal or metalloid to those atoms.", "The values leave out spin–orbit coupling.", "The remaining notes are on the crystal's structure and ground state.", "With spin–orbit coupling a gap in r²SCAN+rVV10 is usually too narrow, so it needn't be nearer the real one than the gap without."], "caution": "The crystal's structure or ground state is in some doubt; see the notes after the results.", "values": {"mean_charges_e": {"Rh": -0.13, "Ge": 0.21, "Te": -0.03}, "mean_basin_volumes_Å3": {"Rh": 17.8, "Ge": 20.3, "Te": 32.0}}, "structure": {"cell": {"a": 6.815, "c": 19.986}, "sites": [["Rh", "6c", 0, 0, 0.1652], ["Ge", "6c", 0, 0, 0.4403], ["Te", "18f", 0.0042, 0.3801, 0.4192]], "relaxed_in": "r²SCAN+rVV10", "starting_structure": "a calculated one from the Alexandria database"}, "ground_state": {"method": "r²SCAN+rVV10", "program": "our DFT code", "energy_above_hull_meV_per_atom": 26, "magnetic_order": "none"}, "notes_on_the_results": {"notes": ["The remaining notes are on the crystal's structure and ground state.", "In r²SCAN+rVV10, a gap as narrow as this crystal's is often half the real one, or less."]}, "run_times": {"this_property": ["Our DFT code, r²SCAN+rVV10 single point with Bader charges (10 atoms, 196 k-points): 40 s on 4 vCPUs (AMD EPYC)."]}}